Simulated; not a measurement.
{"formula": "ScMg2Pd5", "space_group": "I4/mmm", "property": "orbital make-up of the electronic states", "method": {"name": "r²SCAN, with Löwdin's projections of the states", "program": "our DFT code", "known_error": "In our tests on 61 crystals, our DFT code and VASP agreed within 0.05 eV on a centre and 1 point on a share nine times in ten, but another choice of orbitals often changes a share by 10 to 60% of itself, and typically moves a centre by 0.1 eV, or by 0.3 for an early metal's d and 0.7 for a metal's p."}, "notes": ["Our DFT code projects the states on free atoms' orbitals, made orthogonal by Löwdin's method, and our own script averages over energy, so counts and shares are approximate.", "A shell's centre is the mean energy of the middle 80% of its filled states, over all its element's atoms, and its marks are the means around their 10% and 90% points. Its count includes its share of the bonds, so a formally empty shell has one too.", "Energies are from the Fermi level, and states are counted down to −12 eV, or −17 for Sc 3d. A shell may have gaps between its marks, so its centre is a mean and needn't be a level. Weight in a distant band can pull a mark far out, and the centre too.", "Densities of states are of both spins, and are converged to about 5%, except beside narrow peaks and in dips. Those at the Fermi level are averaged over about 0.1 eV, so beside a steep edge they take in its tail.", "The d shell of Sc is wide enough to take in part of the neighbours' states, so its weight in the filled states and at the Fermi level can be too high."], "caution": "Some of these results are doubtful; see the notes after them.", "values": {"filled_shells": {"Sc 3d": {"electrons_per_atom": 1.7, "centre_eV": -2.73, "lower_mark_eV": -4.6, "upper_mark_eV": -0.5}, "Pd 4d": {"electrons_per_atom": 9.5, "centre_eV": -3.02, "lower_mark_eV": -4.5, "upper_mark_eV": -1.4}}, "states_at_the_fermi_level_per_eV_per_atom": 0.32, "mean_states_per_eV_per_atom_in_ranges_from_the_fermi_level": {"−1.5 to 0 eV": 0.55, "−0.3 to 0 eV": 0.39, "0 to 0.3 eV": 0.33, "0 to 1.5 eV": 0.33}, "shares_at_the_fermi_level_percent": {"Pd 4d": 26, "Sc 3d": 19, "the rest": 55}, "states_at_the_fermi_level_per_eV_per_atom_of_its_element": {"Sc 3d": 0.48, "Pd 4d": 0.13}}, "structure": {"cell": {"a": 4.14, "c": 14.631}, "sites": [["Sc", "2a", 0, 0, 0], ["Mg", "4e", 0, 0, 0.2514], ["Pd", "2b", 0, 0, 0.5], ["Pd", "8g", 0, 0.5, 0.1305]], "relaxed_in": "r²SCAN", "starting_structure": "a calculated one from the Alexandria database"}, "ground_state": {"method": "r²SCAN", "program": "our DFT code", "energy_above_hull_meV_per_atom": 33, "magnetic_order": "none"}, "notes_on_the_results": {"notes": ["Within 1.5 eV of the Fermi level the density of states, per eV and atom and averaged over about 0.1 eV, is highest (1.27) at the lower end of that range. Within 1.5 eV of the Fermi level it is lowest (0.17) at −0.50 eV.", "The rest of the states lies in shells that aren't named, such as most elements' outer s, or in no orbital, as between the atoms. At the Fermi level it is so large that the named shells are a poor description. Most metals' empty p shells aren't projected on, so their neighbours' counts and shares take in part of that weight."]}, "run_times": {"this_property": ["Our DFT code, r²SCAN single point with density of states (8 atoms, 9×9×9 k-mesh, 17×17×17 k-mesh for the density of states): 17 s on 16 vCPUs (AMD EPYC)."]}}